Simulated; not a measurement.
{"material": "amorphous SiO₂/largely crystalline HfO₂ with an oxide layer of 75% Al and 25% Gd", "family": "dipole layers between amorphous silica and largely crystalline hafnia", "design": {"dopant": "Al", "codopant": "Gd", "share": 25}, "added_cations_1e14_per_cm2": {"Al": 5.44, "Gd": 1.81}, "method": "Learned potentials made this structure. NEP89 quenched the two films, and PET-MAD relaxed them, and then, with every mass set to 25 u, melted the middle of the stack at 5000 K, held it at 3200 K for 4.5 ps, cooled it to 1400 K in 9 ps and then to 100 K, and relaxed it. r²SCAN in VASP at 420 eV (PAW, Γ point, dipole correction) then relaxed it for up to 12 steps, towards 0.12 eV/Å. Atoms tagged 0 stayed where the potentials put them, and those tagged 2 moved as one body. A threshold shift is the vacuum step of a blank, which is the same stack with a layer of HfO₂, less this stack's. The learned potential is poor for open 4f shells, so it melted Y in place of Gd, and only the DFT relaxation tells the two apart. There Gd is trivalent, with its 4f electrons held in the core, so their levels are left out of the gap. Our DFT code has no PAW file of Eu, Gd or Yb with 4f in the core, so VASP calculated these cells. The undoped ones are our DFT code's.", "check_against_measurements": "This method missed its check: for six elements, differences between mean shifts were 0.32 V off, where 0.25 was allowed and predicting no change gives 0.44. That supports a large change's direction, and not its size. The other quantities are unchecked. Measured with Al alone, in other stacks: +40 mV for each 10¹⁴/cm² (Suarez-Segovia et al., IEEE Electron Device Letters), and +0.12 V for 0.56 nm of its oxide (Zheng et al., IEEE Transactions on Electron Devices, 2022). Measured with Gd alone, in other stacks: about −0.35 V from a cap of unknown dose, though +0.11 V without the gate's silicon overlayer (Caraveo-Frescas et al., Applied Physics Letters, 2012).", "limits": "There is no silicon channel, gate metal or fixed charge, and the layer was put at the interface by hand. The potentials have no explicit long-range electrostatics. PET-MAD's energies favour large dipoles more than r²SCAN's do, so it probably exaggerates differences between layers. The slab's free faces can set its gap. The melt's height is fixed by an assumed volume for each oxide, which the added thickness mostly repeats.", "note": "This is one small glass. Its step scatters from glass to glass by 0.6 to 1.2 V, depending on the layer, so only the mean of many is a prediction. A state's shares are of its weight inside VASP's PAW spheres, and another division would give other shares.", "zero_of_the_shifts": "The blank only adds HfO₂ to HfO₂, which should shift nothing, yet its vacuum step lies 0.26 ± 0.05 V from that of the stack with no layer, for an unknown cause. So the zero of these shifts is unsure by about that much, and those from the blank were mostly more negative than the measured ones. This layer's mean shift is negative from the blank and positive from the stack with no layer, so the calculation doesn't show which way it moves a threshold.", "threshold_shift_of_all_cells_V": {"mean": -0.094, "standard_error": 0.076, "cells": 127, "mean_from_the_stack_with_no_layer": 0.171}, "r2SCAN": {"vacuum_step_hafnia_less_silica_eV": -0.465, "slab_gap_eV": 4.235, "highest_filled_state_shares": {"O": 0.99, "Si": 0.0, "Hf": 0.0, "Gd": 0.0, "Al": 0.01}, "lowest_empty_state_shares": {"O": 0.56, "Si": 0.37, "Hf": 0.06, "Gd": 0.0, "Al": 0.02}, "threshold_shift_V": -0.419, "largest_force_left_eV_per_angstrom": 0.06, "dopants": {"Al": {"effective_coordination_number": 4.13, "oxygen_bond_angstrom": 1.806, "share_of_its_oxygens_on_Si": 0.41, "share_of_its_oxygens_on_Hf": 0.64}, "Gd": {"effective_coordination_number": 6.23, "oxygen_bond_angstrom": 2.321, "share_of_its_oxygens_on_Si": 0.0, "share_of_its_oxygens_on_Hf": 1.0}}, "Si_O_Si_bridges": 42, "oxygens_on_one_Si": 11, "O_O_bonds": 0}, "structure_from_the_learned_potentials": {"cell_angstrom": [10.5, 10.5, 29.0], "elements": "O Si O O O O Si O O O Si O O Si O O Si Si Si O O Si O O O Si Si O Si O O O Si O O Si Si O O Si O Si O Si O O O O Si Si O O Si O O Si O O Si O O O O O O O Si O O O Si O O O Hf O O O O O Hf O O Hf O O Hf O O O Hf O O O Hf O O O Hf O Hf O O O O O O O O O O O Hf O O Hf Hf Hf O O Hf O O Hf Hf Hf Hf Hf Hf Hf O O O Hf Hf Hf O O O O O O Hf O O Gd O O Al O O O O Gd O O Al O Al O O Al Al Al", "tags": "01001000101100110111010010110011010010011000100000010010000101110110111111221222111211221221211221211122211212222211212222212122211111112111121211111111111111111111", "positions_angstrom": [[7.891, 5.193, 6.532], [9.28, 1.839, 10.569], [6.822, 0.282, 8.262], [1.609, 0.13, 8.212], [1.893, 1.466, 10.475], [0.536, 1.276, 6.091], [8.693, 3.921, 7.196], [8.406, 7.182, 8.233], [3.676, 8.836, 12.595], [0.491, 7.145, 8.126], [8.957, 4.683, 10.299], [7.765, 1.883, 10.056], [2.058, 3.404, 5.582], [9.74, 7.282, 9.172], [9.814, 6.07, 10.274], [7.364, 9.335, 10.056], [4.563, 2.6, 8.471], [3.346, 7.523, 13.513], [3.461, 3.732, 15.551], [7.471, 5.026, 10.758], [5.439, 8.671, 7.965], [8.757, 9.474, 10.884], [3.94, 5.146, 5.443], [1.858, 6.798, 5.853], [5.724, 5.111, 12.588], [4.308, 0.776, 6.142], [6.117, 5.758, 11.208], [2.05, 7.827, 14.41], [6.03, 9.64, 9.116], [7.02, 7.79, 6.059], [6.08, 9.611, 12.667], [4.026, 0.907, 12.028], [7.302, 1.797, 8.528], [9.848, 8.694, 9.956], [4.41, 7.724, 5.698], [0.564, 7.515, 6.529], [6.994, 8.236, 12.629], [9.622, 7.086, 5.901], [4.414, 2.258, 5.393], [3.212, 2.087, 11.244], [9.323, 0.438, 11.395], [1.221, 1.483, 9.015], [6.127, 2.892, 8.568], [3.434, 6.524, 6.179], [1.517, 9.48, 16.804], [3.928, 3.719, 7.516], [5.436, 10.142, 5.785], [4.317, 1.161, 7.734], [8.194, 6.815, 6.653], [3.628, 3.622, 5.927], [8.135, 2.38, 7.244], [0.879, 4.98, 13.103], [0.884, 2.815, 6.511], [3.536, 6.479, 7.789], [10.131, 1.528, 9.233], [1.424, 10.497, 6.59], [8.848, 4.271, 8.757], [2.868, 0.084, 5.854], [5.616, 8.594, 6.348], [9.582, 3.368, 11.099], [0.703, 9.109, 6.272], [6.316, 7.346, 11.44], [2.861, 3.331, 12.142], [4.864, 9.792, 10.239], [10.112, 3.799, 6.423], [4.045, 2.656, 9.959], [3.617, 5.778, 9.248], [1.507, 2.741, 8.028], [5.064, 5.698, 9.894], [8.512, 8.67, 12.263], [4.663, 9.914, 11.886], [2.406, 5.376, 10.14], [6.822, 5.499, 15.659], [6.516, 6.156, 19.989], [10.049, 0.686, 22.077], [8.302, 10.07, 21.79], [10.016, 1.035, 19.757], [6.55, 9.748, 23.602], [8.3, 7.347, 21.598], [8.297, 2.097, 21.591], [6.39, 3.794, 16.672], [6.634, 8.302, 16.454], [3.143, 3.509, 19.525], [4.798, 8.601, 23.179], [10.053, 6.523, 19.847], [7.22, 2.43, 15.595], [1.298, 8.602, 23.183], [1.298, 4.824, 21.793], [1.473, 1.257, 17.859], [4.798, 10.071, 21.788], [8.298, 3.348, 23.177], [6.593, 1.035, 19.946], [8.299, 4.822, 21.791], [9.976, 3.551, 19.633], [8.096, 7.483, 19.465], [3.05, 2.055, 23.546], [3.053, 7.307, 23.555], [4.257, 9.135, 17.03], [6.549, 5.936, 22.082], [3.254, 8.62, 19.487], [10.118, 10.29, 17.788], [0.836, 9.346, 19.133], [4.796, 4.823, 21.792], [6.545, 7.308, 23.55], [6.548, 2.056, 23.545], [10.151, 6.134, 15.581], [10.362, 3.452, 15.61], [4.795, 7.348, 21.595], [6.274, 8.622, 19.383], [4.796, 2.097, 21.591], [10.045, 2.054, 23.55], [1.298, 10.072, 21.79], [3.048, 0.686, 22.076], [1.295, 7.35, 21.6], [9.617, 8.65, 16.156], [8.285, 2.324, 19.352], [8.3, 8.6, 23.181], [2.935, 4.988, 18.077], [3.047, 9.748, 23.603], [1.295, 2.099, 21.593], [4.797, 3.348, 23.177], [10.05, 9.747, 23.606], [10.046, 7.305, 23.559], [1.414, 7.588, 19.573], [10.048, 5.938, 22.085], [1.251, 2.428, 19.51], [1.297, 3.35, 23.179], [6.55, 0.685, 22.075], [3.047, 5.938, 22.084], [4.844, 7.294, 19.488], [8.633, 9.171, 18.613], [6.306, 3.299, 18.728], [4.632, 0.912, 18.007], [0.947, 7.784, 16.007], [8.173, 7.198, 15.82], [4.769, 2.205, 19.478], [6.548, 4.496, 23.604], [4.502, 6.457, 17.607], [8.305, 1.083, 17.717], [8.432, 3.595, 17.498], [3.013, 6.093, 19.884], [10.048, 4.495, 23.607], [2.934, 10.17, 18.175], [3.046, 4.496, 23.606], [10.193, 1.11, 16.138], [9.985, 5.046, 17.959], [8.321, 6.495, 17.731], [1.432, 6.604, 17.736], [4.953, 7.721, 16.349], [4.569, 7.103, 14.661], [2.954, 0.933, 19.977], [4.208, 3.704, 17.086], [7.15, 7.295, 13.939], [6.523, 10.142, 17.89], [1.325, 3.749, 17.796], [4.839, 4.116, 14.809], [5.69, 5.63, 14.229], [2.586, 2.395, 15.406], [2.232, 4.96, 12.029], [2.356, 4.963, 15.654], [3.259, 6.272, 12.553], [1.09, 2.26, 16.331], [8.863, 2.31, 16.236], [0.639, 4.825, 14.778]]}, "structure_after_r2SCAN": {"cell_angstrom": [10.5, 10.5, 29.0], "elements": "O Si O O O O Si O O O Si O O Si O O Si Si Si O O Si O O O Si Si O Si O O O Si O O Si Si O O Si O Si O Si O O O O Si Si O O Si O O Si O O Si O O O O O O O Si O O O Si O O O Hf O O O O O Hf O O Hf O O Hf O O O Hf O O O Hf O O O Hf O Hf O O O O O O O O O O O Hf O O Hf Hf Hf O O Hf O O Hf Hf Hf Hf Hf Hf Hf O O O Hf Hf Hf O O O O O O Hf O O Gd O O Al O O O O Gd O O Al O Al O O Al Al Al", "tags": "01001000101100110111010010110011010010011000100000010010000101110110111111221222111211221221211221211122211212222211212222212122211111112111121211111111111111111111", "positions_angstrom": [[7.891, 5.193, 6.532], [9.274, 1.819, 10.575], [6.822, 0.282, 8.262], [1.609, 0.13, 8.212], [1.872, 1.491, 10.476], [0.536, 1.276, 6.091], [8.693, 3.921, 7.196], [8.406, 7.182, 8.233], [3.402, 8.979, 12.359], [0.491, 7.145, 8.126], [8.942, 4.675, 10.308], [7.762, 1.874, 10.053], [2.058, 3.404, 5.582], [9.74, 7.282, 9.172], [9.793, 6.068, 10.267], [7.343, 9.355, 10.069], [4.563, 2.6, 8.471], [2.965, 7.673, 13.244], [2.949, 3.93, 15.267], [7.448, 4.994, 10.778], [5.439, 8.671, 7.965], [8.736, 9.462, 10.907], [3.94, 5.146, 5.443], [1.858, 6.798, 5.853], [5.464, 5.152, 12.409], [4.308, 0.776, 6.142], [6.037, 5.714, 11.061], [1.626, 7.98, 14.077], [6.03, 9.64, 9.116], [7.02, 7.79, 6.059], [5.893, 9.586, 12.532], [3.993, 1.025, 12.005], [7.302, 1.797, 8.528], [9.828, 8.683, 9.983], [4.41, 7.724, 5.698], [0.564, 7.515, 6.529], [6.788, 8.224, 12.403], [9.622, 7.086, 5.901], [4.414, 2.258, 5.393], [3.152, 2.187, 11.236], [9.306, 0.42, 11.411], [1.221, 1.483, 9.015], [6.127, 2.892, 8.568], [3.434, 6.524, 6.179], [1.058, 9.705, 16.382], [3.928, 3.719, 7.516], [5.436, 10.142, 5.785], [4.317, 1.161, 7.734], [8.194, 6.815, 6.653], [3.628, 3.622, 5.927], [8.135, 2.38, 7.244], [0.569, 5.052, 12.826], [0.884, 2.815, 6.511], [3.536, 6.479, 7.789], [10.126, 1.508, 9.235], [1.424, 10.497, 6.59], [8.848, 4.271, 8.757], [2.868, 0.084, 5.854], [5.616, 8.594, 6.348], [9.57, 3.35, 11.084], [0.703, 9.109, 6.272], [6.216, 7.33, 11.16], [2.722, 3.435, 12.091], [4.81, 9.907, 10.15], [10.112, 3.799, 6.423], [4.002, 2.706, 9.939], [3.561, 5.642, 9.161], [1.507, 2.741, 8.028], [5.026, 5.542, 9.749], [8.361, 8.639, 12.253], [4.506, 10.004, 11.774], [2.304, 5.252, 9.987], [6.348, 5.665, 15.472], [5.935, 6.425, 19.638], [9.467, 0.945, 21.709], [7.72, 10.329, 21.422], [9.46, 1.253, 19.444], [5.968, 10.007, 23.233], [7.718, 7.605, 21.23], [7.715, 2.355, 21.222], [5.841, 3.956, 16.382], [6.148, 8.512, 16.07], [2.593, 3.747, 19.216], [4.216, 8.859, 22.811], [9.494, 6.767, 19.51], [6.652, 2.58, 15.303], [0.716, 8.861, 22.814], [0.716, 5.082, 21.424], [0.888, 1.464, 17.506], [4.216, 10.33, 21.419], [7.716, 3.606, 22.808], [6.018, 1.264, 19.585], [7.717, 5.08, 21.422], [9.417, 3.75, 19.303], [7.522, 7.739, 19.13], [2.468, 2.314, 23.178], [2.471, 7.565, 23.187], [3.77, 9.309, 16.757], [5.967, 6.194, 21.713], [2.673, 8.861, 19.144], [9.562, 10.478, 17.394], [0.297, 9.567, 18.706], [4.214, 5.082, 21.423], [5.963, 7.566, 23.181], [5.966, 2.314, 23.176], [9.673, 6.365, 15.202], [9.84, 3.681, 15.322], [4.213, 7.606, 21.227], [5.717, 8.856, 18.99], [4.214, 2.356, 21.222], [9.463, 2.313, 23.181], [0.716, 10.331, 21.421], [2.466, 0.945, 21.707], [0.713, 7.608, 21.232], [9.143, 8.845, 15.88], [7.744, 2.523, 19.025], [7.718, 8.858, 22.813], [2.399, 5.207, 17.766], [2.465, 10.007, 23.234], [0.713, 2.358, 21.224], [4.215, 3.606, 22.808], [9.468, 10.005, 23.237], [9.464, 7.563, 23.19], [0.848, 7.82, 19.218], [9.466, 6.196, 21.716], [0.699, 2.637, 19.162], [0.715, 3.608, 22.81], [5.968, 0.943, 21.706], [2.465, 6.196, 21.715], [4.27, 7.565, 19.142], [8.086, 9.399, 18.264], [5.758, 3.503, 18.413], [4.038, 1.155, 17.64], [0.476, 7.998, 15.66], [7.702, 7.382, 15.564], [4.194, 2.435, 19.123], [5.966, 4.754, 23.236], [3.974, 6.654, 17.292], [7.817, 1.302, 17.38], [7.87, 3.784, 17.17], [2.435, 6.347, 19.536], [9.466, 4.754, 23.238], [2.378, 10.386, 17.818], [2.464, 4.754, 23.238], [9.645, 1.303, 15.74], [9.446, 5.244, 17.647], [7.788, 6.723, 17.434], [0.906, 6.847, 17.384], [4.478, 7.904, 16.059], [4.154, 7.264, 14.392], [2.378, 1.172, 19.609], [3.662, 3.89, 16.81], [6.75, 7.252, 13.687], [5.958, 10.396, 17.482], [0.809, 3.963, 17.494], [4.341, 4.344, 14.564], [5.304, 5.802, 13.996], [2.06, 2.606, 15.088], [1.999, 5.015, 11.853], [1.855, 5.173, 15.387], [2.932, 6.421, 12.278], [0.544, 2.436, 15.975], [8.313, 2.498, 15.913], [0.173, 5.02, 14.481]]}, "run_times": ["melt and quench of 2 cells with the learned potential PET-MAD, 64 runs (164 atoms): 2,095 to 5,584 s each on 4 vCPUs (AMD EPYC, Intel Xeon).", "r²SCAN relaxation in VASP, 128 runs (164 atoms): 663 to 18,390 s each on 16 vCPUs (AMD EPYC, Intel Xeon).", "HSE06 single point in VASP, 4 runs (164 atoms): 1,049 to 1,639 s each on 16 vCPUs (AMD EPYC, Intel Xeon)."]}